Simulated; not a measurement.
{"defect": "N in place of O", "place": "2.0 Å from the electrode's outer plane at interface 1", "stack": "amorphous HfO₂ and amorphous SiO₂ between TiN(001) electrodes with 1.7 more O per nm²", "series": ["N in place of O, in a stack of amorphous HfO₂ and amorphous SiO₂ between TiN(001) electrodes with 1.7 more O per nm², by its depth", "Impurities in place of O at interface 1, in a stack of amorphous HfO₂ and amorphous SiO₂ between TiN(001) electrodes with 1.7 more O per nm², by the element"], "model": "The clean cell has 311 atoms and an area of 116 Å², with sides of 10.8 and 10.8 Å. It repeats the electrode and the oxide with no vacuum, so it's a shorted capacitor with two interfaces, whose outer planes of metal are 23.0 Å apart. The amorphous HfO₂ lies at interface 1 and reaches 12.2 Å from it, and the amorphous SiO₂ at interface 2. The electrode is 5 atomic planes of rock-salt TiN(001). It has r²SCAN's lattice. The oxide has 2 O atoms beyond its formula for each interface. So thin a glass lies partly in layers along the electrodes. The clean stack has fields of its own, which a charged defect feels: its bands fall towards the boundary between the oxides from both sides, by about 1.2 eV through the SiO₂. The learned potential PET-MAD melted the oxide and cooled it over 19 ps to its bulk's density, with springs that kept the electrode whole, the silica fully bonded and the layers from mixing. r²SCAN took the lowest of 3 such stacks, tried 56 local disturbances on it (none of the last round lowered it by over 0.06 eV), and relaxed its atoms and period. It is one model, and a real interface has many structures. A barrier comes from a straight line through the oxide's inner potentials, extended towards the metal, though in a glass they can bend. ", "method": "Plane-wave PAW DFT, with waves that fade out about a cutoff of 510 eV and end at 561, a shifted 2×2×1 k-mesh and 0.2 eV of Gaussian smearing, extrapolated to none. The meta-GGA r²SCAN relaxed all the atoms. The screened hybrid HSE06, the meta-GGA LAK and the GGA PBEsol are single points on its structures. Each functional's last run had a search for lower electronic states, and a free spin unless a note says otherwise. A hybrid gives the oxide the widest gap of these, and is the least suited to the metal. The learned potential PET-MAD relaxed 14 starts at this site. r²SCAN relaxed 1 of the resulting forms. Before r²SCAN's lowest form was chosen, another learned potential relaxed 64 distortions of the best so far, and r²SCAN relaxed 1 of the new forms that it gave. The lattice is the clean stack's. Every formation energy includes r²SCAN's step to a 4×4×1 mesh, which is −0.01 eV. The oxide's band edges are its bulk's in the same functional, lined up by the potential at its inner atoms. A glass's lie in the tails of its bands. The cell is neutral, so any charge on the defect comes from the electrodes, whose Fermi level sets it. Every value is for this cell's 8.6 × 10¹³ defects per cm², with no correction to a lone defect. Inside the oxide that density favours smaller charges, lowers a positive defect's levels and raises a negative one's. No value has vibrations or temperature.", "known_errors": "Against 10 measured barriers for electrons, in stacks with stoichiometric interfaces, HSE06 was 1.34 eV off on average (42% of their size), mostly too low. That failed our check, as it did no better between like cases than predicting no change. Against 8 measured barriers for electrons, in stacks with oxidised interfaces, HSE06 was 0.80 eV off on average (25% of their size), mostly too low. That failed our check, as it did no better between like cases than predicting no change. A defect's shift of the barrier had the measured sign in 9 of 9 cases in HSE06, as a median over sites, though 7 of those medians were under 0.1 eV. No formation energy or size of a shift was checked. Where this model's barriers differ from a real gate's, a defect inside the oxide can take another charge there, and its energy differs by about its charge times that. In r²SCAN, doubling the cell's area (at one k-point) lowered the formation energies of charged defects inside the oxide by 0.07 to 0.21 eV in HfO₂ (four cases, averaging 3.5% of their mean size) and by 0.4 to 0.5 eV in SiO₂ (three, 23%). It moved two in amorphous Al₂O₃ by −0.1 and +0.7 eV, the second of which had rebuilt the small cell's glass, and two at an interface by up to 0.06 eV. A harder search, from other random starts, agreed within 0.02 eV in 22 of 23 sampled cases, and lowered one O vacancy in a glass by 1.4 eV (23%). Both used only PET-MAD. Further starts from another learned potential lowered 5 of 50 cases by over 0.1 eV, by a median of 0.4 eV (19%) and up to 4.8, and the method says whether this case had those. No search annealed, so a lower form can still be missed, above all in a glass.", "conventions": "A formation energy exchanges atoms with N₂ molecules and O₂ molecules. Edges and peaks count from the Fermi level, and the near atoms' places from the defect, with z rising through the oxide from interface 1 to 2. The barrier runs from the Fermi level to the oxide's conduction edge. The bands' shift fades towards a far electrode because the two are shorted. The barrier's shift follows that of the bands back to the nearer interface, and a positive one raises the electrode's effective work function. A peak is one in the density of Kohn–Sham states on the oxide's atoms near the defect, between −5 and +2.8 eV, and isn't a charge transition level. An orbital of both spins that lay wholly on those atoms would count as two states.", "the_site_in_the_clean_stack_in_r²SCAN": [{"atom": "O181", "bonds_angstrom": ["Hf 1.95", "Ti 2.08", "Hf 2.09"], "bader_charge": -1.32}], "formation_energy_eV": {"HSE06": 3.33, "LAK": 3.39, "r²SCAN": 3.37, "PBEsol": 3.38}, "shift_of_that_barrier_eV": {"HSE06": 0.05, "LAK": 0.05, "r²SCAN": 0.05, "PBEsol": 0.04}, "agreement_of_the_functionals": {"formation_energy": "the same sign in all, with a spread of 0.06 eV, or 2% of its mean size", "shift_of_the_barrier": "the same sign in all, with a spread of 0.01 eV"}, "relaxed_structure": {"r²SCAN": {"bonds_angstrom": {"N312": {"Ti110": 1.89, "Hf132": 1.96, "Hf174": 2.07}}, "broken_bonds_angstrom": {"Hf133–O141": 2.84}, "largest_move_of_a_host_atom_angstrom": {"within 5 Å": 0.18, "beyond": 0.16}, "near_atoms_angstrom": {"N312": [0.0, 0.0, 0.0], "Ti110": [0.12, 0.17, -1.87], "Hf132": [1.24, -0.08, 1.51], "Hf174": [-2.03, -0.34, 0.24], "O309": [-2.14, 1.8, 0.07], "N108": [-2.0, -0.23, -1.98], "O180": [0.15, 1.75, 2.22], "N107": [0.47, -1.9, -2.12], "O214": [-1.68, -2.38, -0.03], "O232": [2.6, -1.34, 0.05], "N105": [2.14, 0.61, -2.1], "N120": [-0.33, 2.25, -2.11], "O162": [-2.09, -0.44, 2.35], "O160": [1.3, -2.1, 2.13], "O219": [1.78, 2.78, -0.05], "Ti118": [-1.62, -2.35, -2.06], "Ti109": [2.5, -1.44, -2.08]}}}, "electrons": {"HSE06": {"oxide_edges_nearest_the_defect_in_the_clean_stack_eV": {"valence": -4.18}, "those_edges_as_the_layer_of_defects_shifts_them_eV": {"valence": -4.1, "conduction": 1.45}, "peaks_that_it_adds_in_that_gap": [{"eV": -3.04, "state": "filled", "states_on_the_near_atoms": 1.4, "mostly_on": ["N312"]}], "bader_electrons_gained_by_the_electrode": -0.35, "bader_charges": {"N312": -1.62, "Ti110": 2.05, "Hf132": 2.66, "Hf174": 2.66}, "their_changes_from_the_clean_stack": {"Ti110": 0.04, "Hf132": -0.08, "Hf174": -0.04}, "spin_on_the_near_atoms_muB": 0.0, "shift_of_the_oxide's_bands_eV_by_distance_from_that_interface": {"5 Å": 0.08, "8 Å": 0.05, "11 Å": 0.02, "15 Å": 0.01, "19 Å": 0.0}}, "LAK": {"oxide_edges_nearest_the_defect_in_the_clean_stack_eV": {"valence": -3.49}, "those_edges_as_the_layer_of_defects_shifts_them_eV": {"valence": -3.41, "conduction": 1.17}, "peaks_that_it_adds_in_that_gap": [{"eV": -2.52, "state": "filled", "states_on_the_near_atoms": 1.4, "mostly_on": ["N312"]}], "bader_electrons_gained_by_the_electrode": -0.35, "bader_charges": {"N312": -1.63, "Ti110": 2.06, "Hf132": 2.66, "Hf174": 2.68}, "their_changes_from_the_clean_stack": {"Ti110": 0.04, "Hf132": -0.08, "Hf174": -0.03}, "spin_on_the_near_atoms_muB": 0.0, "shift_of_the_oxide's_bands_eV_by_distance_from_that_interface": {"5 Å": 0.08, "8 Å": 0.05, "11 Å": 0.02, "15 Å": 0.01, "19 Å": 0.0}}, "r²SCAN": {"oxide_edges_nearest_the_defect_in_the_clean_stack_eV": {"valence": -3.34}, "those_edges_as_the_layer_of_defects_shifts_them_eV": {"valence": -3.27, "conduction": 1.17}, "peaks_that_it_adds_in_that_gap": [{"eV": -2.43, "state": "filled", "states_on_the_near_atoms": 1.4, "mostly_on": ["N312"]}], "bader_electrons_gained_by_the_electrode": -0.34, "bader_charges": {"N312": -1.58, "Ti110": 1.99, "Hf132": 2.61, "Hf174": 2.62}, "their_changes_from_the_clean_stack": {"Ti110": 0.04, "Hf132": -0.08, "Hf174": -0.03}, "spin_on_the_near_atoms_muB": 0.0, "shift_of_the_oxide's_bands_eV_by_distance_from_that_interface": {"5 Å": 0.07, "8 Å": 0.05, "11 Å": 0.02, "15 Å": 0.01, "19 Å": 0.0}}, "PBEsol": {"oxide_edges_nearest_the_defect_in_the_clean_stack_eV": {"valence": -2.91}, "those_edges_as_the_layer_of_defects_shifts_them_eV": {"valence": -2.85, "conduction": 1.04}, "peaks_that_it_adds_in_that_gap": [{"eV": -2.19, "state": "filled", "states_on_the_near_atoms": 1.4, "mostly_on": ["N312", "O309"]}], "bader_electrons_gained_by_the_electrode": -0.31, "bader_charges": {"N312": -1.5, "Ti110": 1.88, "Hf132": 2.5, "Hf174": 2.5}, "their_changes_from_the_clean_stack": {"Ti110": 0.03, "Hf132": -0.08, "Hf174": -0.04}, "spin_on_the_near_atoms_muB": 0.0, "shift_of_the_oxide's_bands_eV_by_distance_from_that_interface": {"5 Å": 0.06, "8 Å": 0.04, "11 Å": 0.01, "15 Å": 0.0, "19 Å": 0.0}}}, "run_times": ["search of the defect's forms with the learned potential PET-MAD (311 atoms): 156 s on 16 vCPUs (Intel Xeon).", "relaxation with r²SCAN, 3 runs (311 atoms): 142 to 844 s each on 16 vCPUs (AMD EPYC, Intel Xeon).", "single point with r²SCAN, 4 runs (311 atoms): 472 to 1,416 s each on 32 vCPUs (AMD EPYC).", "relaxations with a learned potential, and not DFT (311 atoms): 11 s on one shared H100.", "single point with HSE06, 2 runs (311 atoms): 339 to 374 s each on one H100.", "single point with LAK, 2 runs (311 atoms): 738 to 1,305 s each on 32 vCPUs (AMD EPYC).", "single point with PBEsol, 2 runs (311 atoms): 500 to 1,004 s each on 32 vCPUs (AMD EPYC)."]}